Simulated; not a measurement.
{"formula": "Sb2Te2Se", "space_group": "R-3m", "property": "point defect", "of": {"defect": "interstitial Sb"}, "method": {"name": "HSE06 supercell at one k-point, with the atoms held where r²SCAN+rVV10 left them after a search in PBEsol, and corrected for its size", "program": "VASP 6.6.1, with our DFT code for the band gap and the permittivities, and pydefect 0.10.1 for the correction", "known_error": "This sort of defect wasn't checked systematically, but donors' levels deeper than 0.1 eV were 0.3 eV from measured ones on average, and anion vacancies' 0.5 eV."}, "notes": ["Only its likeliest places were calculated, so a lower one may have been missed. Only the nearest neighbours are listed, so longer bonds may be left out.", "A shallow level's depth isn't the hybrid's own, since the model takes its mass and permittivity from the study in r²SCAN.", "The remaining notes are on the crystal's structure and ground state.", "The ground state's two gaps alone don't show whether spin–orbit coupling has inverted the bands.", "Without spin–orbit coupling, a narrow gap in r²SCAN+rVV10 of a compound of Sb, Te, Hg or Tl can be too wide as well as too narrow.", "With spin–orbit coupling a gap in r²SCAN+rVV10 is usually too narrow, unless the bands are inverted, so it needn't be nearer the real one than the gap without."], "caution": "Some of these results are doubtful; see the notes after them.", "values": {"host_band_gap_eV": 0.35, "stable_charges": [3, 2, 1, 0], "further_charges_may_be_stable": true, "transition_levels": [{"charges": "+3/+2", "above_valence_band_eV": 0.35, "below_conduction_band_eV": 0.0, "kind": "shallow donor"}, {"charges": "+2/+1", "above_valence_band_eV": 0.35, "below_conduction_band_eV": 0.0, "kind": "shallow donor"}, {"charges": "+1/0", "above_valence_band_eV": 0.35, "below_conduction_band_eV": 0.0, "kind": "shallow donor"}]}, "structure": {"cell": {"a": 4.199, "c": 30.499}, "sites": [["Sb", "6c", 0, 0, 0.3919], ["Te", "6c", 0, 0, 0.218], ["Se", "3a", 0, 0, 0]], "relaxed_in": "r²SCAN+rVV10", "starting_structure": "a measured one from the Crystallography Open Database"}, "ground_state": {"method": "r²SCAN+rVV10", "program": "our DFT code", "energy_above_hull_meV_per_atom": 0, "magnetic_order": "none"}, "notes_on_the_results": {"notes": ["Charges from +3 to +1 were calculated, in a supercell of 50 atoms whose images lie 11.1 Å apart. There, at one mean-value k-point, away from Γ, VASP relaxed 13 defect structures with PBEsol, and then, with r²SCAN+rVV10, the best at each charge that the defect held. A relaxation stops, often at its first step in the second functional, once it is predicted to gain under 4 meV more in the first or 8 meV in the second, and that gain is counted. One that runs out of steps may have up to 50 meV left. The size correction (after Kumagai and Oba) uses a static permittivity of 20 to 151 by axis, from our DFT code's perturbation theory with r²SCAN. That functional gives this crystal a direct gap of only 0.21 eV, so the permittivity is a rough one, from a coarse k-mesh that avoids the points of high symmetry.", "VASP then ran HSE06 on four of the defect's structures and on the perfect cell, with the atoms held. Those are the states that were stable in r²SCAN or might become so, and the hybrid hasn't tested any other charge. The valence-band top is the perfect cell's highest level, moved by r²SCAN's step from its k-point to the true top, and the gap of 0.3 eV is HSE06's by our DFT code. These values leave out spin–orbit coupling, which narrows the ground state's gap by 0.11 eV.", "As the Fermi level rises through the gap, the defect's charge goes from +3 to +2, then +1, then 0. (+3/+2) is shallow: no deeper state of its electron was found, and a hydrogen-like model with a calculated band mass of 0.14 free-electron masses binds it by under 0.01 eV. (+2/+1) is shallow: no deeper state of its electron was found, and a hydrogen-like model with a calculated band mass of 0.14 free-electron masses binds it by under 0.01 eV. (+1/0) is shallow: no supercell had that charge, and a hydrogen-like model with a calculated band mass of 0.14 free-electron masses binds it by under 0.01 eV. No negative state was found to be stable in the gap.", "Counting from the valence-band top, the study from r²SCAN+rVV10's energies, in the same gap, has (+3/+2) shallow, under 0.01 eV from the conduction-band bottom by a hydrogen-like model; (+2/+1) shallow, under 0.01 eV from the conduction-band bottom by a hydrogen-like model; (+1/0) shallow, under 0.01 eV from the conduction-band bottom by a hydrogen-like model.", "At a charge of +3, it has 6 Te at 2.97 to 3.02 Å and 2 Sb at 3.59 Å.", "No run was made at a charge of 0, so a deeper state there isn't ruled out. No run was made at a negative charge, since the search stops where PBEsol shows no level of the defect's own for more electrons, so such a state isn't ruled out.", "These further numbers aren't settled. Another state at a charge of +2 isn't counted, since some of the charge is in a band. If it is counted, then by HSE06's own states, at +3, +2 and +1, (+3/+2) lies 0.38 eV inside the conduction band. The energy of so spread an electron depends on the cell. At its one k-point, the perfect crystal's lowest empty level lies 0.41 eV above the conduction-band bottom, and the electron gains up to 0.08 eV by exchange with itself.", "The remaining notes are on the crystal's structure and ground state.", "Learned potentials relaxed some other structures of this formula and put them higher, and DFT didn't calculate them, so one may still be lower."]}, "run_times": {"this_property": ["Our DFT code, r²SCAN single point, 2 runs (5 atoms): 6 s (100 k-points) and 8 s (338 k-points) on 4 vCPUs (AMD EPYC).", "Our DFT code, r²SCAN single point with band energies, 4 runs (5 atoms): from 3 s (121 k-points, bands at 4 k-points) to 10 s (169 k-points, bands at 88 k-points) on 4 vCPUs (AMD EPYC), summing to 22 s.", "Our DFT code, HSE06 single point with band energies, 4 runs (5 atoms, 100 k-points): from 37 s (bands at 3 k-points) to 56 s (bands at 4 k-points) on 16 vCPUs (AMD EPYC), summing to 3.1 min.", "Our DFT code, r²SCAN DFPT permittivity and Born charges with their ground state (5 atoms, 64 k-points): 3.5 min on 4 vCPUs (AMD EPYC).", "Our DFT code, r²SCAN DFPT Γ-point phonons with their ground state (5 atoms, 64 k-points): 4.2 min on 4 vCPUs (AMD EPYC).", "pydefect, finite-size charge corrections, 20 runs: 2 to 3 s each on 4 vCPUs, summing to 51 s.", "Its runs, timed or not, include those on the perfect crystal, and the semilocal search for the defect's structures."]}}